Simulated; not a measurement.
{"formula": "Pd4Se", "space_group": "P-42_1c", "property": "shifts of the vibrations at Γ with pressure", "method": {"name": "harmonic modes at Γ, from force constants by perturbation theory in r²SCAN, in cells with 2% less and more volume, with the shape and atoms relaxed", "program": "The DFT code, with our own scripts for the modes and their slopes", "known_error": "In our only test on a metal, Sb, the slope was nearly twice the measured one, while in 14 insulators without moments, half of 62 measured slopes, all under 10 cm⁻¹ per GPa, were met within 0.4."}, "notes": ["A Grüneisen parameter is −d ln ν/d ln V, and a slope is that times the frequency over the bulk modulus, both at zero pressure and 0 K.", "In our tests, two codes' Grüneisen parameters differed by up to 0.15 for lines above 170 cm⁻¹, and mostly by up to 0.4 for those from 90 to 150, and none under 90 was compared. For a line near 90 cm⁻¹ that pressure softens fast, they were −5.9 and −4.4.", "The k-points can move a metal's low modes far: in our tests a denser mesh raised one by half in one metal, and made a large imaginary one real in another."], "caution": "Some of these results are doubtful; see the notes after them.", "structure": {"cell": {"a": 5.272, "c": 5.691}, "sites": [["Pd", "8e", 0.1296, 0.2681, 0.3441], ["Se", "2a", 0, 0, 0]], "relaxed_in": "r²SCAN", "starting_structure": "a calculated one from the Materials Project"}, "values": {"highest_mode_slope_cm-1_per_GPa": 3.2, "highest_mode_gruneisen_parameter": 2.22, "least_gruneisen_parameter_of_modes_from_50_cm-1": 1.3, "modes": [{"frequency_cm-1": 64, "symmetry": "E", "allowed_in": "Raman and infrared", "gruneisen_parameter": 1.3, "slope_cm-1_per_GPa": 0.6, "kinetic_energy_and_motion": "Pd 98%"}, {"frequency_cm-1": 80, "symmetry": "B1", "allowed_in": "Raman", "gruneisen_parameter": 3.1, "slope_cm-1_per_GPa": 1.7, "kinetic_energy_and_motion": "Pd 95%"}, {"frequency_cm-1": 92, "symmetry": "E", "allowed_in": "Raman and infrared", "gruneisen_parameter": 1.5, "slope_cm-1_per_GPa": 0.9, "kinetic_energy_and_motion": "Pd 69%, Se 31%"}, {"frequency_cm-1": 95, "symmetry": "E", "allowed_in": "Raman and infrared", "gruneisen_parameter": 2.8, "slope_cm-1_per_GPa": 1.8, "kinetic_energy_and_motion": "Pd 96%"}, {"frequency_cm-1": 101, "symmetry": "A1", "allowed_in": "Raman", "gruneisen_parameter": 2.7, "slope_cm-1_per_GPa": 1.9, "kinetic_energy_and_motion": "Pd 100%"}, {"frequency_cm-1": 104, "symmetry": "B2", "allowed_in": "Raman and infrared", "gruneisen_parameter": 2.5, "slope_cm-1_per_GPa": 1.7, "kinetic_energy_and_motion": "Pd 74%, Se 26%"}, {"frequency_cm-1": 111, "symmetry": "A1", "allowed_in": "Raman", "gruneisen_parameter": 2.9, "slope_cm-1_per_GPa": 2.2, "kinetic_energy_and_motion": "Pd 100%"}, {"frequency_cm-1": 112, "symmetry": "E", "allowed_in": "Raman and infrared", "gruneisen_parameter": 2.6, "slope_cm-1_per_GPa": 2.0, "kinetic_energy_and_motion": "Pd 95%"}, {"frequency_cm-1": 125, "symmetry": "B1", "allowed_in": "Raman", "gruneisen_parameter": 3.3, "slope_cm-1_per_GPa": 2.8, "kinetic_energy_and_motion": "Pd 97%"}, {"frequency_cm-1": 135, "symmetry": "A1", "allowed_in": "Raman", "gruneisen_parameter": 3.6, "slope_cm-1_per_GPa": 3.2, "kinetic_energy_and_motion": "Pd 100%"}, {"frequency_cm-1": 139, "symmetry": "A2", "allowed_in": "neither Raman nor infrared", "gruneisen_parameter": 2.9, "slope_cm-1_per_GPa": 2.7, "kinetic_energy_and_motion": "Pd 100%"}, {"frequency_cm-1": 147, "symmetry": "B1", "allowed_in": "Raman", "gruneisen_parameter": 2.2, "slope_cm-1_per_GPa": 2.2, "kinetic_energy_and_motion": "Pd 88%"}, {"frequency_cm-1": 148, "symmetry": "E", "allowed_in": "Raman and infrared", "gruneisen_parameter": 2.8, "slope_cm-1_per_GPa": 2.7, "kinetic_energy_and_motion": "Pd 88%"}, {"frequency_cm-1": 151, "symmetry": "A2", "allowed_in": "neither Raman nor infrared", "gruneisen_parameter": 3.3, "slope_cm-1_per_GPa": 3.3, "kinetic_energy_and_motion": "Pd 100%"}, {"frequency_cm-1": 164, "symmetry": "B2", "allowed_in": "Raman and infrared", "gruneisen_parameter": 3.0, "slope_cm-1_per_GPa": 3.3, "kinetic_energy_and_motion": "Pd 93%"}, {"frequency_cm-1": 169, "symmetry": "A2", "allowed_in": "neither Raman nor infrared", "gruneisen_parameter": 2.5, "slope_cm-1_per_GPa": 2.8, "kinetic_energy_and_motion": "Pd 100%"}, {"frequency_cm-1": 204, "symmetry": "E", "allowed_in": "Raman and infrared", "gruneisen_parameter": 2.37, "slope_cm-1_per_GPa": 3.2, "kinetic_energy_and_motion": "Se 69%, Pd 31%; stretches Pd–Se"}, {"frequency_cm-1": 212, "symmetry": "B2", "allowed_in": "Raman and infrared", "gruneisen_parameter": 2.64, "slope_cm-1_per_GPa": 3.8, "kinetic_energy_and_motion": "Se 51%, Pd 49%; stretches Pd–Se"}, {"frequency_cm-1": 216, "symmetry": "B1", "allowed_in": "Raman", "gruneisen_parameter": 2.29, "slope_cm-1_per_GPa": 3.3, "kinetic_energy_and_motion": "Se 81%, Pd 19%; stretches Pd–Se"}, {"frequency_cm-1": 218, "symmetry": "E", "allowed_in": "Raman and infrared", "gruneisen_parameter": 2.22, "slope_cm-1_per_GPa": 3.2, "kinetic_energy_and_motion": "Se 63%, Pd 37%; stretches Pd–Se"}], "bulk_modulus_GPa": 149, "percent_change_of_axes_for_1_percent_of_volume": {"a": 0.32, "c": 0.37}}, "ground_state": {"method": "r²SCAN", "program": "dft", "energy_above_hull_meV_per_atom": 0, "magnetic_order": "none"}, "notes_on_the_results": {"notes": ["If it's really a metal, free electrons largely hide the infrared lines.", "A separate calculation of its harmonic spectrum, by frozen waves, found no imaginary mode at its own wavevectors."]}, "run_times": {"this_property": ["r²SCAN relaxation in a fixed cell, 5 runs (10 atoms, 588 k-points): from 12 s (1 step) to 34 s (3 steps) on 16 vCPUs (AMD EPYC), summing to 2.0 min.", "r²SCAN DFPT Γ-point phonons with their ground state, 3 runs (10 atoms, 588 k-points): 19 to 21 min each on 16 vCPUs (AMD EPYC), summing to 58 min.", "Together these used 16 vCPU-hours."]}}